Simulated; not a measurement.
{"material": "amorphous Ti₈₅Pb₁₅ oxide", "nominal_atomic_percent": {"O": 64.91, "Pb": 5.26, "Ti": 29.82}, "how_its_cells_were_made": "The learned potential PET-MAD-S 1.6 cooled 6 melts of about 101 atoms (starting temperature 3000 to 3200 K) at 67 to 71 K/ps, with its pressure corrected to DFT's, to 45% of their starting temperature, and then to 300 K in a few ps. VASP, in r²SCAN+rVV10 without spin, then relaxed each glass's atoms and volume at 0 K. Springs kept the hot anions from pairing. So fast a quench leaves more disorder than a real glass has, and the composition may really crystallise or unmix.", "cell": "Number 4 of 6. One cell's values scatter about the glass's.", "atoms_in_the_cell": {"O": 65, "Pb": 5, "Ti": 30}, "structure": {"method": "A learned potential's quench, last relaxed in r²SCAN+rVV10 by our DFT code.", "cubic_cell_side_angstrom": 10.512, "positions_angstrom": {"O": [[8.27, 5.06, 2.2], [6.7, 1.9, 2.55], [10.32, 0.44, 9.91], [10.36, 5.39, 0.88], [7.29, 4.07, 9.79], [9.79, 4.05, 9.29], [0.12, 6.07, 6.93], [3.51, 8.08, 8.52], [9.36, 2.66, 3.69], [8.89, 6.56, 9.41], [1.15, 8.46, 7.98], [0.72, 8.88, 2.44], [5.76, 9.07, 4.58], [6.5, 0.36, 7.6], [8.84, 2.61, 0.94], [0.03, 0.07, 4.42], [10.36, 0.6, 6.97], [4.38, 6.3, 10.32], [1.5, 5.07, 5.08], [9.49, 0.07, 1.73], [1.23, 6.2, 9.15], [0.15, 3.35, 6.59], [3.44, 1.97, 0.34], [4.74, 0.37, 2.24], [5.79, 5.75, 8.22], [5.05, 6.82, 2.31], [8.39, 7.07, 6.9], [4.42, 1.26, 8.28], [5.03, 4.14, 1.16], [8.45, 1.79, 5.97], [8.9, 7.73, 1.88], [2.06, 9.68, 10.18], [1.08, 3.66, 2.87], [3.45, 2.63, 2.89], [6.01, 1.64, 10.47], [4.63, 3.63, 8.98], [0.36, 6.27, 3.2], [3.59, 9.67, 6.34], [2.05, 3.82, 8.52], [5.85, 8.17, 6.89], [6.86, 6.8, 4.08], [2.42, 4.45, 0.78], [8.02, 0.05, 3.59], [0.14, 8.21, 10.46], [9.24, 9.24, 8.23], [1.65, 2.06, 4.88], [5.56, 0.94, 4.96], [6.59, 8.89, 2.05], [9.31, 5.12, 4.75], [3.31, 3.66, 6.14], [0.89, 2.66, 0.04], [1.32, 7.95, 5.46], [8.24, 1.65, 8.72], [6.93, 6.24, 0.51], [1.57, 0.84, 1.94], [7.83, 9.62, 5.97], [5.44, 5.21, 5.53], [2.21, 7.08, 1.04], [9.25, 7.97, 4.57], [3.6, 5.14, 3.39], [1.92, 1.06, 8.27], [6.0, 8.61, 9.7], [6.11, 3.17, 7.08], [3.74, 7.45, 4.97], [3.11, 6.04, 7.09]], "Pb": [[4.53, 8.88, 0.97], [8.13, 9.24, 10.46], [8.66, 4.51, 7.18], [6.73, 2.98, 4.84], [2.37, 0.03, 4.07]], "Ti": [[1.04, 4.55, 10.02], [0.06, 6.65, 5.02], [8.55, 1.58, 2.48], [6.15, 10.4, 3.39], [10.38, 1.92, 5.58], [4.84, 6.37, 4.17], [2.06, 7.78, 9.73], [9.85, 7.46, 8.2], [5.39, 10.04, 6.2], [2.81, 7.95, 6.5], [9.62, 9.47, 3.45], [2.04, 2.64, 1.63], [1.69, 4.87, 6.96], [0.73, 10.27, 8.41], [5.64, 4.88, 9.99], [3.09, 2.23, 9.04], [2.51, 3.67, 4.32], [9.8, 4.58, 3.12], [0.74, 10.1, 0.92], [9.58, 2.27, 9.89], [5.27, 7.53, 8.53], [4.75, 4.5, 7.04], [8.47, 5.18, 0.19], [3.76, 5.57, 1.48], [7.18, 7.05, 2.24], [8.4, 0.36, 7.17], [7.46, 7.89, 5.63], [0.33, 7.17, 1.54], [6.09, 1.97, 8.6], [5.07, 2.08, 1.42]]}}, "density": {"method": "The volume that VASP's r²SCAN+rVV10 gave after the learned potential's quench.", "known_error": "It was 4% from the measured density (root mean square) in 45 oxide glasses and dense films.", "g_per_cm3": 5.02}, "thermal_conductivity": {"method": "Calculated by the harmonic theory of Allen and Feldman, in r²SCAN+rVV10 without spin, by our plane-wave PAW DFT code. That relaxed the cell's atoms again at its volume, to 0.003 eV/Å, and found its force constants by perturbation theory, at 500 eV and Γ. They were interpolated to 4×4×4 wavevectors, with the long-ranged forces of the Born charges. A mode's diffusivity sums its couplings to the others by the heat flux, and we gave that sum's delta function a Gaussian's standard deviation of 1.2 meV, which is four spacings of the lower half of the modes. The modes have Bose–Einstein statistics, and the structure is frozen at every temperature. Anharmonicity, the long free paths of sound waves, any electrons' heat and a film's interfaces are left out.", "known_error": "It usually reads low, and it failed its check on films. For about 55 bulk oxide glasses at room temperature, it gave a median 0.8 of the measured value, and 0.65 to 1.1 for eight in ten. About a quarter of those were measured as diffusivities, which we multiplied by our own heat capacities. For 19 oxide and nitride films the median was 0.8 too, but that range was 0.5 to 1.6, and it predicted the changes between one laboratory's films no better than assuming none. In–Zn and In–Ga–Zn oxides read 0.45 to 0.75, and no oxide of Hf or Zr could be checked. Other temperatures are nearly unchecked, and the cold values can be much lower still, as Si₃N₄'s was at 100 K.", "cautions": ["Some of these results are doubtful; see the notes after them."], "at_300_k_w_per_m_k": 1.11, "along_x_y_and_z_at_300_k_w_per_m_k": [1.08, 1.04, 1.22], "by_temperature_w_per_m_k": {"100 K": 0.484, "150 K": 0.722, "200 K": 0.898, "250 K": 1.02, "300 K": 1.11, "400 K": 1.22, "500 K": 1.28, "600 K": 1.32}, "notes_on_the_results": {"cautions": ["In this cell, some interpolated modes away from Γ are imaginary, and are left out."]}}, "dielectric_response": {"method": "Perturbation theory in r²SCAN+rVV10 by our DFT code, on a shifted 2×2×2 mesh, with the ions' part from the harmonic modes at Γ. One soft mode can dominate that part in a cell.", "known_error": "These weren't themselves checked against measurements. In 356 oxide cells both constants were a median 2% above those of a method in VASP, whose static constant erred by about 25% against measured oxides. That one was 1.6 to 1.8 times too high for five of nine films with much La or Zr, and only 0.4 to 0.6 of the four highest measured constants, those of Nb₂O₅, SrTa₂O₆, LaLuO₃ and a bismuth borate.", "electronic_dielectric_constant": 5.91, "static_dielectric_constant": 61.9, "mean_born_charges_e": {"O": -2.78, "Pb": 3.49, "Ti": 5.44}}, "run_times": ["r²SCAN+rVV10 relaxation, perturbation theory with a field and Allen–Feldman sums in our DFT code (100 atoms): 546 s on 16 vCPUs (AMD EPYC)."]}